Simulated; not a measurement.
{"formula": "HfMo2", "space_group": "Fd-3m", "property": "relaxed structure and ground state", "method": {"name": "vdW-DF3-opt2", "program": "VASP 6.6.1", "in_general": "The crystal is relaxed with density functional theory in VASP, a plane-wave PAW code, using vdW-DF3-opt2, a nonlocal van der Waals functional, with spin. DFT starts from a learned potential's guess (PET-MAD or PET-OMat) where that lies near the starting structure, and from the starting structure too where the guess goes far. A few collinear magnetic orders are tried wherever a moment survives, and the relaxation keeps the starting symmetry unless such an order lowers it. All this is at 0 K, for perfectly ordered crystals, without zero-point energy, spin–orbit coupling or a Hubbard U. VASP gives the energies, forces and stresses, and our own optimiser moves the atoms and the cell, with the stress corrected for the finite cutoff."}, "structure": {"origin_choice": 2, "cell": {"a": 7.523}, "sites": [["Hf", "8a", 0.125, 0.125, 0.125], ["Mo", "16d", 0.5, 0.5, 0.5]], "relaxed_in": "vdW-DF3-opt2", "starting_structure": "a measured one from the Crystallography Open Database", "before_relaxation": {"space_group": "Fd-3m", "origin_choice": 2, "cell": {"a": 7.545}, "sites": [["Hf", "8a", 0.125, 0.125, 0.125], ["Mo", "16d", 0.5, 0.5, 0.5]]}}, "values": {"volume_Å3_per_atom": 17.74, "density_g_per_cm3": 11.56, "formation_energy_eV_per_atom": -0.15, "band_gap_eV": 0.0, "magnetic_order": "none"}, "measured": ["Measured at an unlisted temperature: a = 7.545 Å (Rapp, Journal of the Less-Common Metals 21, 27, 1970; COD 1522747). The relaxed volume is 0.9% smaller."], "notes_on_the_results": {"notes": ["Relaxed HfMo₂: space group Fd-3m, 6 atoms in the primitive cell, 17.74 Å³ per atom, 11.56 g/cm³", "Neighbours: Hf has 12 Mo at 3.12 Å and 4 Hf at 3.26 Å. Mo has 6 Mo at 2.66 Å and 6 Hf at 3.12 Å [icosahedron].", "Formation energy: −0.150 eV per atom, from hcp Hf (space group P6_3/mmc) and bcc Mo (space group Im-3m).", "Magnetism: no moments. No lower state came from starting with parallel spins.", "Band gap (vdW-DF3-opt2): none, so it is a metal. The density of states at the Fermi level, averaged over about 0.1 eV, is 0.51 per eV per atom."]}, "run_times": {"this_calculation": ["VASP, vdW-DF3-opt2 single point, 4 runs (6 atoms): from 32 s (432 k-points) to 57 s (6×6×6 k-mesh, spin-polarised, light settings) on 16 vCPUs, summing to 2.7 min.", "The learned potential PET-OMat, finite-difference Hessian to precondition DFT's relaxation (6 atoms): 10 s on 4 vCPUs (AMD EPYC).", "VASP, vdW-DF3-opt2 relaxation (6 atoms, 6×6×6 k-mesh, 2 steps): 72 s on 16 vCPUs (AMD EPYC).", "VASP, vdW-DF3-opt2 single point with band energies (6 atoms, 432 k-points, bands at 45 k-points): 73 s on 16 vCPUs (AMD EPYC).", "Together these used 82 vCPU-minutes."]}}